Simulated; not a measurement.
{"formula": "FrRbAg2Te2", "space_group": "P-3m1", "property": "refractive index and optical absorption", "method": {"name": "r²SCAN+rVV10 by independent particles, moved to HSE06's gap, without excitons, local fields, phonons or spin–orbit coupling", "program": "dft", "known_error": "In our tests on 54 crystals with direct gaps over 1.2 eV, it missed the refractive index measured below the gap by 3% on average, while Abbe numbers were about a quarter too high, and absorption near the edge was often only half the measured."}, "notes": ["If p, d or f levels of Te form a band edge, spin–orbit coupling mixes them, which can shrink the spread between polarisations.", "The onsets share the error of HSE06's gap. In our tests on 80 compounds of Cu or Ag, HSE06 missed the measured gap by 0.35 eV on average, and was usually too narrow.", "The remaining notes are on the crystal's structure and ground state.", "Nearly all the compounds of Fr from which the hull is built are copies of like elements' compounds, so a missing competing phase is likelier than usual.", "r²SCAN+rVV10 puts Cu's and Ag's filled d levels too high, so such a compound's gap is typically 0.6 to 1.1 eV too narrow, and can close.", "With spin–orbit coupling a gap in r²SCAN+rVV10 is usually too narrow, so it needn't be nearer the real one than the gap without."], "caution": "Some of these results are doubtful; see the notes after them.", "structure": {"cell": {"a": 4.807, "c": 10.685}, "sites": [["Fr", "1a", 0, 0, 0], ["Rb", "1b", 0, 0, 0.5], ["Ag", "2d", "1/3", "2/3", 0.266], ["Te", "2d", "1/3", "2/3", 0.7343]], "relaxed_in": "r²SCAN+rVV10", "starting_structure": "a guess, made by putting other elements into another crystal's structure, with its cell estimated from like compounds, by learned potentials and a fit to DFT's volumes"}, "values": {"refractive_index_at_long_wavelengths": 2.5, "electronic_permittivity": 6.26, "refractive_index_at_589_nm": 2.79, "refractive_index_at_589_nm_by_polarisation": {"across c": 3.03, "along c": 2.26}, "birefringence_at_long_wavelengths": 0.531, "birefringence_at_589_nm": 0.767, "abbe_number": null, "onset_of_direct_absorption_at_1_per_μm_eV": 1.32, "onset_above_band_gap_eV": 0.02, "onset_of_direct_absorption_at_10_per_μm_eV": 2.18, "direct_absorption_at_589_nm_per_μm": 7.8, "efficiency_of_an_ideal_solar_cell_0.5_μm_thick_by_direct_absorption_percent": 32.1}, "ground_state": {"method": "r²SCAN+rVV10", "program": "dft", "energy_above_hull_meV_per_atom": 0, "magnetic_order": "none"}, "notes_on_the_results": {"notes": ["Every transition is moved up by 0.45 eV, which makes the least direct gap 1.30 eV, as in HSE06. That is also its band gap.", "The transition across r²SCAN+rVV10's least direct gap, at Γ, is allowed: its Kane energy 2|p|²/m is 6.25 eV, as a mean over polarisations (9.4 across c and 0.00 along c). That is summed over the 2 transitions within about 0.03 eV of the lowest.", "Some polarisation reaches 1 per μm at 1.30 eV, and at 2.83 eV all of them do, a spread of 1.53 eV. By axis, it is first reached at 1.30 eV across c and 2.83 eV along c.", "Up to 8 eV, the mean ε₂, smoothed by 0.1 eV, has peaks of 2.7 at 2.3 eV, 7.8 at 4.3 eV and 7.7 at 4.9 eV.", "Light of 589 nm lies above the direct gap, so the index there is the real part of a complex one, which we haven't tested and which can change fast with the wavelength. The mean index doesn't rise from 656 nm to 486, where it is 2.73 and 2.59, so it has no Abbe number.", "Sunlight (AM1.5G) offers 35.9 mA/cm² above the band gap of 1.30 eV, of which a film 500 nm thick on a mirror, with no reflection at its front, absorbs 34.8. With only the radiative loss of a perfect absorber with that gap, a film's efficiency would be 32.1%.", "Spin–orbit coupling, which is left out, narrows the least direct gap by 0.21 eV, and may move the onsets by as much. The absorption at 589 nm could then be much stronger."]}, "run_times": {"this_property": ["HSE06 single point, 2 runs (6 atoms, 72 k-points): 17 to 26 s each on 16 vCPUs (Intel Xeon).", "r²SCAN+rVV10 single point with independent-particle optics, 2 runs (6 atoms, 243 k-points): 15 s (1 k-point for the optics, 11 empty bands) and 2.8 min (37 empty bands, k·p interpolation between the k-points) on 4 vCPUs (AMD EPYC).", "Together these used 24 vCPU-minutes."]}}